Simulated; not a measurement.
{"formula": "Ca3Pd2Sb4", "space_group": "C2/m", "property": "Bader charges", "method": {"name": "r²SCAN+rVV10, with Bader's analysis of the density", "program": "our DFT code", "known_error": "In our tests on over 100 crystals, our DFT code's and VASP's mean charges of an element differed by 0.01 e in the median, and by about 0.3 e at most, in perchlorates, where our DFT code's match a calculation with all the electrons."}, "notes": ["Sites are numbered by element in the order of the structure's list, and are given only where an element's atoms differ by 0.05 e or more.", "A Bader charge is not an oxidation state: in a salt it's usually smaller, and in an alloy it also counts how the atoms share the space.", "Our own script averages the atoms' charges, and gives any maximum of the density on a bond between two like atoms of a non-metal or metalloid to those atoms.", "Electrons between the atoms, as in an electride, count as an atom's unless the density has a maximum there.", "The values leave out spin–orbit coupling."], "values": {"mean_charges_e": {"Ca": 1.39, "Pd": -0.65, "Sb": -0.72}, "charges_of_unlike_sites_e": {"Sb1": -0.6, "Sb2": -0.84}, "mean_basin_volumes_Å3": {"Ca": 14.7, "Pd": 21.4, "Sb": 34.2}}, "structure": {"cell": {"a": 11.668, "b": 4.561, "c": 8.69, "beta": 104.56}, "sites": [["Ca", "2a", 0, 0, 0], ["Ca", "4i", 0.376, 0, 0.3055], ["Pd", "4i", 0.2952, 0, 0.6063], ["Sb", "4i", 0.0807, 0, 0.3868], ["Sb", "4i", 0.297, 0, 0.9164]], "relaxed_in": "r²SCAN+rVV10", "starting_structure": "a calculated one from the Alexandria database"}, "ground_state": {"method": "r²SCAN+rVV10", "program": "our DFT code", "energy_above_hull_meV_per_atom": 55, "magnetic_order": "none"}, "run_times": {"this_property": ["Our DFT code, r²SCAN+rVV10 single point with Bader charges (9 atoms, 450 k-points): 14 s on 16 vCPUs (AMD EPYC)."]}}